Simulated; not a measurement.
{"formula": "La6Ru2Au", "space_group": "C2/m", "property": "Bader charges", "method": {"name": "r²SCAN, with Bader's analysis of the density", "program": "our DFT code", "known_error": "In our tests on over 100 crystals, our DFT code's and VASP's mean charges of an element differed by 0.01 e in the median, and by about 0.3 e at most, in perchlorates, where our DFT code's match a calculation with all the electrons."}, "notes": ["Sites are numbered by element in the order of the structure's list, and are given only where an element's atoms differ by 0.05 e or more.", "A Bader charge is not an oxidation state: in a salt it's usually smaller, and in an alloy it also counts how the atoms share the space.", "Our own script averages the atoms' charges, and gives any maximum of the density on a bond between two like atoms of a non-metal or metalloid to those atoms.", "Electrons between the atoms, as in an electride, count as an atom's unless the density has a maximum there.", "The values leave out spin–orbit coupling."], "values": {"mean_charges_e": {"La": 0.85, "Ru": -1.63, "Au": -1.86}, "charges_of_unlike_sites_e": {"La1": 0.88, "La2": 0.93, "La3": 0.75}, "mean_basin_volumes_Å3": {"La": 26.6, "Ru": 27.0, "Au": 39.6}}, "structure": {"cell": {"a": 10.586, "b": 5.273, "c": 9.238, "beta": 100.49}, "sites": [["La", "4i", 0.062, 0, 0.3369], ["La", "4i", 0.3145, 0, 0.8908], ["La", "4i", 0.3787, 0, 0.3419], ["Ru", "4i", 0.2754, 0, 0.6268], ["Au", "2a", 0, 0, 0]], "relaxed_in": "r²SCAN", "starting_structure": "a calculated one from the Alexandria database"}, "ground_state": {"method": "r²SCAN", "program": "our DFT code", "energy_above_hull_meV_per_atom": 57, "magnetic_order": "none"}, "run_times": {"this_property": ["Our DFT code, r²SCAN single point with Bader charges (9 atoms, 384 k-points): 17 s on 16 vCPUs (AMD EPYC)."]}}